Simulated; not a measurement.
{"formula": "TmNiAl4", "space_group": "Cmcm", "property": "electric field gradients and quadrupole couplings", "method": {"name": "r²SCAN", "program": "our DFT code", "known_error": "In our tests on 74 crystals, 83 quadrupole couplings of various elements lay typically 10% from the measured ones, and within 25% four times in five, though small ones can be far off."}, "notes": ["The gradients are for atoms at rest. Vzz is the tensor's principal value of largest size. A coupling is the size of eQVzz/h, for the isotope's tabulated quadrupole moment Q (Stone, IAEA, INDC(NDS)-0833, 2021). A site's number counts its element's sites in the structure's order.", "The gradient at Ni is less sure than the known error says. In our repeats of gradients over 0.3 × 10²¹ V/m² that passed our other checks, our DFT code's and VASP's sizes differed by over a quarter at 17 of 48 sites of Ni and 12 of 44 of Ir, against 4% of all others.", "In our tests on five metals of lanthanides with 4f in the core, each relaxed in both codes, our DFT code's and VASP's gradients at atoms other than the lanthanide and Pt differed by up to a quarter, and small ones and their asymmetries by more.", "Any hyperfine field from the 4f moments of Tm is left out.", "The remaining notes are on the crystal's structure and ground state.", "Tm is calculated as trivalent, with its 4f electrons held in the core, so their moment and levels are left out. Its PAW file is pslibrary's, regenerated with an added f projector that was set by agreement with VASP."], "caution": "Some of these results are doubtful; see the notes after them.", "structure": {"cell": {"a": 4.009, "b": 15.171, "c": 6.586}, "sites": [["Tm", "4c", 0, 0.3802, 0.25], ["Ni", "4c", 0, 0.7276, 0.25], ["Al", "4a", 0, 0, 0], ["Al", "4c", 0, 0.5758, 0.25], ["Al", "8f", 0, 0.1882, 0.0534]], "relaxed_in": "r²SCAN", "starting_structure": "a calculated one from the Materials Project"}, "values": {"sites": {"Tm": {"Vzz_1e21_V_per_m2": null}, "Ni": {"Vzz_1e21_V_per_m2": -2.0, "asymmetry": 0.92, "isotope": "61Ni", "quadrupole_coupling_size_MHz": 7.84, "highest_NQR_line_MHz": 4.44}, "Al1": {"Vzz_1e21_V_per_m2": 1.58, "asymmetry": 0.97, "isotope": "27Al", "quadrupole_coupling_size_MHz": 5.59, "highest_NQR_line_MHz": 1.49}, "Al2": {"Vzz_1e21_V_per_m2": -3.57, "asymmetry": 0.01, "Vzz_axis": "along b (towards a neighbouring Ni)", "isotope": "27Al", "quadrupole_coupling_size_MHz": 12.6, "highest_NQR_line_MHz": 3.79}, "Al3": {"Vzz_1e21_V_per_m2": 2.06, "asymmetry": 0.76, "Vzz_axis": "along b", "isotope": "27Al", "quadrupole_coupling_size_MHz": 7.3, "highest_NQR_line_MHz": 2.01}}}, "ground_state": {"method": "r²SCAN", "program": "our DFT code", "energy_above_hull_meV_per_atom": 1, "magnetic_order_without_4f_moments": "none"}, "notes_on_the_results": {"notes": ["In 10²¹ V/m², Vzz comes out as +11.9 (asymmetry 0.13) at Tm. That isn't given as a value, since the 4f electrons are frozen as a round shell, which leaves out their own gradient.", "By Löwdin's projections, Al1's p orbital along the axis of Vzz holds 0.66 electrons, and the two across it 0.76 each on average; Al2's p orbital along the axis of Vzz holds 0.86 electrons, and the two across it 0.67 each on average; Al3's p orbital along the axis of Vzz holds 0.71 electrons, and the two across it 0.82 each on average. These counts move charge from anions to cations, so they compare only between sites with like neighbours, and to about 0.03 electron. In our tests an imbalance of under 0.2 electron followed the gradient poorly.", "At Ni, a coarser mesh of k-points may change the gradient by up to a quarter, or by 0.04 × 10²¹ V/m² where it is small.", "Where the asymmetry is near 1, Vzz's sign and axis say little."]}, "run_times": {"this_property": ["Our DFT code, r²SCAN single point with electric field gradients, 2 runs (12 atoms): 7 s (480 k-points) and 14 s (1,080 k-points) on 16 vCPUs (AMD EPYC).", "Our DFT code, r²SCAN single point (12 atoms, 480 k-points): 10 s on 16 vCPUs (AMD EPYC).", "Together these used 8.3 vCPU-minutes."]}}